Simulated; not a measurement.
{"formula": "Ag3Sn", "space_group": "Pmmn", "property": "shifts of the vibrations at Γ with pressure", "method": {"name": "harmonic modes at Γ, from force constants by perturbation theory in r²SCAN, in cells with 2% less and more volume, with the shape and atoms relaxed", "program": "The DFT code, with our own scripts for the modes and their slopes", "known_error": "In our only test on a metal, Sb, the slope was nearly twice the measured one, while in 14 insulators without moments, half of 62 measured slopes, all under 10 cm⁻¹ per GPa, were met within 0.4."}, "notes": ["A Grüneisen parameter is −d ln ν/d ln V, and a slope is that times the frequency over the bulk modulus, both at zero pressure and 0 K.", "In our tests, two codes' Grüneisen parameters differed by up to 0.15 for lines above 170 cm⁻¹, and mostly by up to 0.4 for those from 90 to 150, and none under 90 was compared. For a line near 90 cm⁻¹ that pressure softens fast, they were −5.9 and −4.4.", "The k-points can move a metal's low modes far: in our tests a denser mesh raised one by half in one metal, and made a large imaginary one real in another.", "The values leave out spin–orbit coupling.", "The remaining notes are on the crystal's structure and ground state.", "r²SCAN puts grey tin, the reference for Sn, about 0.1 eV per atom too far below white tin, the metal (against the real difference in Mehl et al., arXiv:2010.07168). So a metal's formation energy can be about 0.1 eV too high for each Sn atom, as our fit to measured intermetallics also finds, with a wide scatter. That changes its energy above the hull only where elemental Sn is a competing phase."], "structure": {"origin_choice": 2, "cell": {"a": 4.802, "b": 6.005, "c": 5.22}, "sites": [["Ag", "2a", 0.25, 0.25, 0.1736], ["Ag", "4e", 0.25, 0.0004, 0.6623], ["Sn", "2b", 0.25, 0.75, 0.1676]], "relaxed_in": "r²SCAN", "starting_structure": "a measured one from the Crystallography Open Database"}, "values": {"highest_mode_slope_cm-1_per_GPa": 4.5, "highest_mode_gruneisen_parameter": 2.6, "least_gruneisen_parameter_of_modes_from_50_cm-1": 2.4, "modes": [{"frequency_cm-1": 59, "symmetry": "B3g", "allowed_in": "Raman", "gruneisen_parameter": 2.7, "slope_cm-1_per_GPa": 1.8, "kinetic_energy_and_motion": "Ag 94%"}, {"frequency_cm-1": 68, "symmetry": "Ag", "allowed_in": "Raman", "gruneisen_parameter": 2.7, "slope_cm-1_per_GPa": 2.1, "kinetic_energy_and_motion": "Ag 96%"}, {"frequency_cm-1": 74, "symmetry": "Ag", "allowed_in": "Raman", "gruneisen_parameter": 3.1, "slope_cm-1_per_GPa": 2.6, "kinetic_energy_and_motion": "Sn 63%, Ag 37%"}, {"frequency_cm-1": 78, "symmetry": "B2g", "allowed_in": "Raman", "gruneisen_parameter": 2.4, "slope_cm-1_per_GPa": 2.1, "kinetic_energy_and_motion": "Sn 60%, Ag 40%"}, {"frequency_cm-1": 95, "symmetry": "B3g", "allowed_in": "Raman", "gruneisen_parameter": 2.7, "slope_cm-1_per_GPa": 2.9, "kinetic_energy_and_motion": "Ag 100%"}, {"frequency_cm-1": 108, "symmetry": "Ag", "allowed_in": "Raman", "gruneisen_parameter": 3.5, "slope_cm-1_per_GPa": 4.2, "kinetic_energy_and_motion": "Ag 99%"}, {"frequency_cm-1": 113, "symmetry": "B1g", "allowed_in": "Raman", "gruneisen_parameter": 2.7, "slope_cm-1_per_GPa": 3.5, "kinetic_energy_and_motion": "Ag 100%"}, {"frequency_cm-1": 129, "symmetry": "B3g", "allowed_in": "Raman", "gruneisen_parameter": 2.8, "slope_cm-1_per_GPa": 4.1, "kinetic_energy_and_motion": "Sn 63%, Ag 37%"}, {"frequency_cm-1": 135, "symmetry": "Ag", "allowed_in": "Raman", "gruneisen_parameter": 2.9, "slope_cm-1_per_GPa": 4.4, "kinetic_energy_and_motion": "Ag 67%, Sn 33%"}, {"frequency_cm-1": 154, "symmetry": "B2g", "allowed_in": "Raman", "gruneisen_parameter": 2.6, "slope_cm-1_per_GPa": 4.5, "kinetic_energy_and_motion": "Ag 69%, Sn 31%"}], "other_modes_as_cm-1_and_gruneisen_parameter": [[68, 3.7], [68, 2.4], [69, 2.8], [72, 2.7], [85, 3.3], [87, 2.9], [106, 2.9], [115, 2.6], [117, 3.1], [122, 2.8], [122, 3.0]], "bulk_modulus_GPa": 89, "percent_change_of_axes_for_1_percent_of_volume": {"a": 0.28, "b": 0.38, "c": 0.34}}, "ground_state": {"method": "r²SCAN", "program": "dft", "energy_above_hull_meV_per_atom": 19, "magnetic_order": "none"}, "notes_on_the_results": {"notes": ["A separate calculation of its harmonic spectrum, by frozen waves, found no imaginary mode at its own wavevectors."]}, "run_times": {"this_property": ["r²SCAN relaxation in a fixed cell, 8 runs (8 atoms, 560 k-points): from 9 s (1 step) to 18 s (3 steps) on 16 vCPUs, summing to 1.8 min.", "r²SCAN DFPT Γ-point phonons with their ground state, 3 runs (8 atoms, 560 k-points): 4.7 to 6.0 min each on 16 vCPUs (AMD EPYC), summing to 16 min.", "Together these used 4.8 vCPU-hours."]}}